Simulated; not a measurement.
{"fragment": "Ru(PF3)2", "formula": "RuP2F6", "face": "CsCl-type RuSi(110)", "about": "Part of a network of reactions for the thermal atomic layer deposition of RuSi on itself. The slab was cut from the crystal at rev-vdW-DF2's lattice (a = 2.931 Å), and is 6.3 Å thick, with its lowest 50% of atoms held and Ru and Si outermost. In rev-vdW-DF2 it had the lowest surface energy of 8 endings of 5 low-index faces that aren't polar, each in its smallest cell, at chemical potentials midway between those of the film's equilibria with its two neighbouring solids. In rev-vdW-DF2's tests of this slab with Cl, CO and an adatom, a finer k-mesh than the energies' moved an energy of adsorption by up to 0.03 eV (1.5%), a wider cell (where the site was the same) by 0.02 eV (1.1%), and more held layers by 0.04 eV (2.2%), where the percentages are of those energies' mean size. The film is taken to be this form of the crystal, though it may grow in another, or be amorphous.", "method": "Plane-wave PAW DFT. rev-vdW-DF2 made the structures and vibrations, from starts that learned potentials proposed, and r²SCAN+rVV10, optB88-vdW and RPBE are single points on those structures. optB88-vdW is close kin to rev-vdW-DF2, so their agreement shows little, and RPBE has no dispersion, so it binds large fragments too weakly. A star marks what is adsorbed. Each fragment is alone in its cell on a clean face, where a film that grows is crowded and rough. Energies are electronic, with no zero-point energy unless they say so. The slab is Ru32Si32, with its lowest 32 atoms held, in a cell of 0.97 nm² by 25 Å, with a dipole correction. Its k-mesh is 2×2 shifted for structures and 3×3 for energies, which are extrapolated from a Gaussian smearing of 0.2 eV. Each energy had a search for lower electronic states. rev-vdW-DF2's also tested for a magnet, and the other methods have spin only where it found one. Free molecules and solids were relaxed in rev-vdW-DF2 too, in cells and meshes of their own, and each method has one cutoff for them and the slab. Atoms count as bonded within 1.22 times the sum of their covalent radii plus 0.1 Å, and hollows of different stacking aren't told apart. Wavenumbers are with the slab held still, so by the reduced mass the stretch of a bond to one of its atoms is too low, by up to about half where that atom is much the lighter.", "search": "The learned potential PET-MAD relaxed 112 starts, which were made by docking it at random sites. It then tried 96 changes to the lowest. Another learned potential relaxed 144 more starts. DFT relaxed 5 of the proposed structures.", "known_errors": ["Against 9 binding energies of H, O and small molecules on Ru, Rh and Ir, derived from measurements, the mean absolute error was 0.33 eV (29% of the mean size) in rev-vdW-DF2, 0.49 (43%) in r²SCAN+rVV10, 0.33 (29%) in optB88-vdW and 0.29 (25%) in RPBE. In rev-vdW-DF2, all of them were too strong. RPBE's error is mostly that of NH₃ and two alkanes, which it binds too weakly or not at all. In rev-vdW-DF2, 7 differences between them of over 0.2 eV (0.61 on average) were 25% off, and 100% had the right sign. So rev-vdW-DF2 missed our pass mark (0.2 eV and 25%, with differences under 50% off and 85% right in sign). Trends between faces are barely tested. No measured case had a halogen, a precursor or a large ligand, or was on Mo or a compound.", "In all 26 whole reactions that were checked against tabulated enthalpies (of metal halides, carbonyls and RuO₄), all four methods put the way from the gaseous precursor to the film too far uphill, by a mean 1.6 to 1.9 eV a molecule (47% to 57% of the mean size). Their spread doesn't show this error, and how it's shared among the steps is unknown.", "A random 75 early fragments were searched again, about three times as hard and from another seed. In rev-vdW-DF2 that found a state over 0.1 eV lower (3% of a mean formation energy) in 6 of them, by at most 0.8 eV. The larger ones among them had had about 50 to 65 starts on PET-MAD, where later ones have 112."], "first_starts_that_became_something_else_on_PET-MAD": {"Ru(PF2)(PF3)* + F*": 32, "Ru(PF2)F(PF3)*": 4, "Ru(PF)(PF3)* + 2 F*": 4, "Ru(PF2)2* + 2 F*": 2, "others": 3}, "formation_energy_eV": {"reaction": "Ru(solid) + 6 HF(g) + 2 PH3(g) → Ru(PF3)2* + 6 H2(g)", "rev-vdW-DF2": -4.48, "r²SCAN+rVV10": -5.18, "optB88-vdW": -4.85, "RPBE": -2.79, "range": "2.39 eV, 55% of their mean size (0.70 eV without RPBE)", "signs": "agree"}, "in_rev-vdW-DF2": {"bonded": "Ru to 2 Ru and 2 Si", "bonds_to_the_slab_Å": {"Ru1–Si(s)": [2.31, 2.31], "Ru1–Ru(s)": [2.79, 2.79]}, "own_bonds_Å": {"Ru1–P3": 2.23, "F2–P3": 1.59, "P3–F4": 1.59, "P3–F5": 1.58, "Ru1–P7": 2.23, "F6–P7": 1.59, "P7–F8": 1.58, "P7–F9": 1.59}, "bader_charge_e": -0.69, "bader_charges_e": {"Ru1": -0.49, "F2": -0.81, "P3": 2.31, "F4": -0.81, "F5": -0.79, "F6": -0.81, "P7": 2.31, "F8": -0.79, "F9": -0.81}, "work_function_eV": {"clean": 5.14, "with_it": 5.71}, "d_band_centre_of_the_bonded_atoms_when_clean_eV": -1.33, "largest_move_of_a_slab_atom_Å": 0.2, "wavenumbers_cm-1": "15 18 30 34 47 81 84 133 134 176 178 197 227 273 288 334 342 357 359 480 494 772 791 792 794 799 846", "poses_and_their_eV_above_it_on_the_structures_mesh": [["Ru to 2 Ru and 2 Si", 0.0], ["Ru to 2 Ru and 2 Si; P to 1 Ru", 0.25]], "structure_Å": "Ru1 0.00 0.00 1.64; F2 -1.63 2.54 3.08; P3 -1.42 0.97 3.06; F4 -2.95 0.54 3.09; F5 -1.16 0.81 4.61; F6 1.52 -2.59 3.09; P7 1.40 -1.00 3.06; F8 1.16 -0.82 4.61; F9 2.95 -0.66 3.08; Si(s) 0.96 1.36 0.03; Si(s) -0.96 -1.36 0.03; Ru(s) 1.76 -1.24 -0.12; Ru(s) -1.76 1.25 -0.12"}, "run_times": ["a search for a fragment's poses with the learned potential PET-MAD (73 atoms): 627 s on 16 vCPUs (AMD EPYC).", "relaxations with a learned potential, and not DFT (73 atoms): 15 s on one shared H100.", "rev-vdW-DF2 relaxation of a slab, 6 runs (64 to 73 atoms): 22 to 191 s each on 16 vCPUs (AMD EPYC, Intel Xeon).", "rev-vdW-DF2 single point on a slab, with a search for lower electronic states, 3 runs (64 to 73 atoms): 13 to 278 s each on 16 vCPUs (AMD EPYC, Intel Xeon).", "r²SCAN+rVV10 single point on a slab, with a search for lower electronic states, 2 runs (64 to 73 atoms): 79 to 113 s each on 16 vCPUs (AMD EPYC).", "optB88-vdW single point on a slab, with a search for lower electronic states, 2 runs (64 to 73 atoms): 22 to 34 s each on 16 vCPUs (AMD EPYC).", "RPBE single point on a slab, with a search for lower electronic states, 2 runs (64 to 73 atoms): 19 to 60 s each on 16 vCPUs (AMD EPYC, Intel Xeon).", "rev-vdW-DF2 force constants of an adsorbate by finite differences in the DFT code, 2 runs (73 atoms): 323 to 722 s each on 16 vCPUs (AMD EPYC, Intel Xeon)."]}